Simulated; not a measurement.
{"formula": "ScAlB4", "space_group": "Pbam", "property": "Bader charges", "method": {"name": "r²SCAN, with Bader's analysis of the density", "program": "our DFT code", "known_error": "In our tests on over 100 crystals, our DFT code's and VASP's mean charges of an element differed by 0.01 e in the median, and by about 0.3 e at most, in perchlorates, where our DFT code's match a calculation with all the electrons."}, "notes": ["Sites are numbered by element in the order of the structure's list, and are given only where an element's atoms differ by 0.05 e or more.", "A Bader charge is not an oxidation state: in a salt it's usually smaller, and in an alloy it also counts how the atoms share the space.", "Our own script averages the atoms' charges, and gives any maximum of the density on a bond between two like atoms of a non-metal or metalloid to those atoms.", "Electrons between the atoms, as in an electride, count as an atom's unless the density has a maximum there."], "structure": {"cell": {"a": 5.827, "b": 11.287, "c": 3.407}, "sites": [["Sc", "4g", 0.1323, 0.1502, 0], ["Al", "4g", 0.1396, 0.4098, 0], ["B", "4h", 0.0232, 0.6948, 0.5], ["B", "4h", 0.1163, 0.5487, 0.5], ["B", "4h", 0.1309, 0.9694, 0.5], ["B", "4h", 0.2056, 0.8126, 0.5]], "relaxed_in": "r²SCAN", "starting_structure": "a calculated one from the Open Quantum Materials Database"}, "values": {"mean_charges_e": {"Sc": 1.64, "Al": 2.28, "B": -0.98}, "charges_of_unlike_sites_e": {"B1": -0.87, "B2": -1.22, "B3": -0.82, "B4": -1.02}, "mean_basin_volumes_Å3": {"Sc": 9.7, "Al": 4.2, "B": 10.5}}, "ground_state": {"method": "r²SCAN", "program": "our DFT code", "energy_above_hull_meV_per_atom": 0, "magnetic_order": "none"}, "run_times": {"this_property": ["Our DFT code, r²SCAN single point with Bader charges (24 atoms, 360 k-points): 15 s on 16 vCPUs (AMD EPYC)."]}}